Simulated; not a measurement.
{"formula": "Y2FeNpO8", "space_group": "Cmmm", "property": "band gap", "method": {"name": "HSE06, without phonons or spin–orbit coupling, but for the values that name the coupling", "program": "dft", "known_error": "In our tests on 44 magnetic insulators of 3d metals, HSE06 missed the measured gap, mostly an edge of absorption, by 0.7 eV on average, and was usually too wide."}, "notes": ["Whether the gap is direct is judged in the zone of the magnetic cell, which is twice as large as the crystal's primitive cell and folds its bands.", "Excitations within a partly filled d shell can absorb light far below this gap.", "That is with the moments along c, and is only an estimate, since a magnet's band edges may be other states in the two methods.", "The remaining notes are on the crystal's structure and ground state.", "r²SCAN+U can choose the wrong magnetic order, or give one to a crystal that really has none."], "values": {"band_gap_eV": 2.67, "gap_type": "indirect, but nearly direct", "least_direct_gap_eV": 2.7, "band_gap_with_spin_orbit_eV": 2.49, "sizes_of_the_largest_moments_within_atomic_spheres_μB": {"Fe": 3.93, "O": 0.14}}, "structure": {"cell": {"a": 6.771, "b": 7.146, "c": 6.788}, "sites": [["Y", "4k", 0, 0, 0.2368], ["Fe", "2b", 0.5, 0, 0], ["Np", "2c", 0.5, 0, 0.5], ["O", "4g", 0.2202, 0, 0], ["O", "4h", 0.2071, 0, 0.5], ["O", "8n", 0, 0.3202, 0.2675]], "relaxed_in": "r²SCAN+U (U = 2.5 eV on Fe)", "starting_structure": "a calculated one from the Alexandria database"}, "ground_state": {"method": "r²SCAN+U", "program": "dft", "energy_above_hull_meV_per_atom": 123, "band_gap_eV": 1.04, "band_gap_with_spin_orbit_eV": 0.86, "magnetic_order": "antiferromagnetic"}, "notes_on_the_results": {"notes": ["The gap with spin–orbit coupling is HSE06's, less the 0.18 eV that the coupling takes from the gap in r²SCAN+U on this structure."]}, "run_times": {"this_property": ["HSE06 single point with band energies (24 atoms, 30 k-points, bands at 8 k-points, spin-polarised): 15 min on 16 vCPUs (Intel Xeon)."]}}